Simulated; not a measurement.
{"formula": "Zr3Si2", "space_group": "P4/mbm", "property": "relaxed structure and formation energy", "method": {"name": "r²SCAN", "program": "dft", "known_error": "On alloys and other crystals with few anions or none in our tests, it missed measured formation enthalpies by 0.05 eV per atom and volumes by 1.5% on average. Its competing phases and elements may have used one too. Put on one zero, their energies agreed within 0.13 meV per atom in nine of ten, but about one magnetic run in fifty ended in another state."}, "notes": ["A learned potential took the relaxation's first steps, and DFT finished it. No distortion of lower symmetry was looked for, except any that an order of spins or orbitals brings, so the crystal may be unstable against one.", "The hull is built from a list of measured and predicted phases of these elements, in the same method. Most of those were relaxed by a learned potential and then loosely by DFT, which in a few left the potential's cell as it was.", "In our tests the cohesive energies of 22 transition metals missed by 0.4 eV per atom on average, and a compound carries its elements' errors in proportion.", "The states at the Fermi level are averaged over about 0.1 eV.", "A label such as Zr1 counts that element's sites, in the structure's order.", "The formation energy is relative to ω-Zr (lower in r²SCAN than its usual form) and diamond Si.", "Our list of phases has no other structure of this formula, so none was compared.", "The relaxed crystal is itself among the listed phases, one from the Materials Project."], "values": {"formation_energy_eV_per_atom": -0.928, "energy_above_hull_meV_per_atom": 0, "cohesive_energy_eV_per_atom": 6.21, "band_gap_eV": 0.0, "states_at_fermi_level_per_eV_per_atom": 0.76, "unenhanced_sommerfeld_coefficient_mJ_per_K2_per_mol_of_atoms": 1.8, "density_g_per_cm3": 5.85, "volume_Å3_per_atom": 18.72, "magnetic_order": "none", "dimensions_of_bonding": 3, "is_polar": false, "nearest_neighbours_Å": {"Si–Si": 2.45, "Zr–Si": 2.76}, "neighbours": {"Zr1": "4 Si at 2.82 Å and 10 Zr (8 at 3.21 and 2 at 3.71 Å)", "Zr2": "6 Si (2 at 2.76 and 4 at 2.83 Å) and 11 Zr (4 at 3.21, 1 at 3.50 and 6 at 3.71 Å)", "Si": "1 Si at 2.45 Å and 8 Zr (2 at 2.76, 2 at 2.82 and 4 at 2.83 Å)"}, "lowest_mixture_of_other_formulas": [{"formula": "Zr5Si4", "space_group": "P4_12_12", "share_of_atoms": 0.6, "formation_energy_eV_per_atom": -0.951, "structure_is_from": "the Materials Project"}, {"formula": "Zr2Si", "space_group": "I4/mcm", "share_of_atoms": 0.4, "formation_energy_eV_per_atom": -0.827, "structure_is_from": "the Materials Project"}], "energy_above_that_mixture_meV_per_atom": -27}, "measured": ["Measured: density 5.86 g/cm³ (D5_a tetragonal).", "Measured: density 5.9 g/cm³ (tetragonal, theoretical density).", "Measured: formation enthalpy -92 kcal/mol (tetragonal)."], "structure": {"cell": {"a": 7.106, "c": 3.707}, "sites": [["Zr", "2a", 0, 0, 0], ["Zr", "4h", 0.1739, 0.6739, 0.5], ["Si", "4g", 0.3781, 0.8781, 0]], "relaxed_in": "r²SCAN", "before_relaxation": {"source": "a calculated one from the Materials Project", "space_group": "P4/mbm", "cell": {"a": 7.103, "c": 3.714}, "sites": [["Zr", "2a", 0, 0, 0], ["Zr", "4h", 0.1741, 0.6741, 0.5], ["Si", "4g", 0.3781, 0.8781, 0]]}}, "notes_on_the_results": {"notes": ["No lower state came from starting with parallel or opposed spins. The first, coarse run had moments, which died in the relaxation."]}, "run_times": {"relaxation_and_ground_state": ["The learned potential PET-MAD, first guess at the structure, which DFT may not use (10 atoms): 8 s on 4 vCPUs (Intel Xeon).", "r²SCAN single point, 12 runs: from 5 s (10 atoms, 180 k-points, light settings) to 43 s (20 atoms, 96 k-points, spin-polarised, light settings) on 4 vCPUs (Intel Xeon), summing to 3.4 min.", "r²SCAN relaxation, 2 runs (10 atoms, 192 k-points, spin-polarised, 5 steps): 17 s each on 4 vCPUs (AMD EPYC 9R45).", "r²SCAN single point with band energies (10 atoms, 224 k-points, bands at 138 k-points): 18 s on 4 vCPUs (Intel Xeon 6975P-C).", "Together these used 17 vCPU-minutes."]}}